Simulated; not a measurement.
{"material": "amorphous Ge₀.₈Ta₀.₂O₂.₁ on 4H-SiC", "family": "amorphous insulators on GaN and silicon carbide", "design": {"channel": "4H-SiC", "host": "Ge", "guest": "Ta", "share": 0.2, "nitrogen": 0}, "what": "one periodic stack of amorphous Ge₀.₈Ta₀.₂O₂.₁ and 4H-SiC(0001), with two interfaces", "formula": "Ta6C120Ge24H24O75Si120", "method": "Quenched from the melt with the learned potential PET-MAD, and partly relaxed in r²SCAN with the channel's inner planes held. The barriers use this stack's line-up, HSE06 edges for the channel, and dielectric-dependent PBE0 edges for the vibrating glass. The channel is two mirrored halves, whose backs are capped with hydrogen and face each other across a gap.", "check_against_measurements": {"summary": "Barriers for holes were compared with 18 photoemission values from three groups, mostly of simple oxides on GaN. A change of insulator within one group's values was 0.63 eV off, against 1.03 eV for predicting no change, but among the metal oxides alone it was hardly better than predicting no change. Barriers for electrons failed the same check (1.6 eV off, no better than no change), and oxynitrides, the interface's own dipole and the other properties are unchecked.", "properties": {"barrier for holes": {"bar": "missed, with an error in a change of 0.63 eV, where 0.5 was allowed and predicting no change gives 1.03", "least_change_taken_as_resolved": "0.65 eV"}}, "failed": {"barrier for electrons": "an error in a change of 1.63 eV, against a bar of 0.50 and 1.60 for predicting no change"}}, "known_limit": "Against 12 measured cases on GaN and SiC, ten of this method's conduction edges were within about 0.8 eV, as often high as low. MgO's was about 3 eV too low, and that of an oxide of Al and Ti 1.5 eV too high. So a change in the barrier for electrons between insulators was no better than predicting none.", "caveats": ["By our own rule, a cell is partly crystallised if its cations' strongest Bragg peak is over half a perfect crystal's. Glassy ones have 0.15 to 0.4 of it, and some lie between.", "The hybrid's gaps of these glasses can miss those of real films by about 2 eV either way. Silica's is 9.9 eV against a measured 8.9 (Afanas'ev and Stesmans, 2000), and MgO's barriers on GaN are 2.3 eV for holes and 0.1 for electrons, against a measured 1.2 and 2.8 (Supardan and colleagues, 2019)."], "quench_ps": 13.8, "partly_crystallised": false, "strongest_bragg_peak_of_the_cations": 0.363, "barriers_ev": {"electrons": 0.308, "holes": 3.299}, "r2scan_gap_at_one_k_point_ev": 2.177, "largest_force_left_ev_angstrom": 0.175, "structure_from_learned_potential": {"lattice_angstrom": [[9.228, 5.328, 0.0], [-9.228, 5.328, 0.0], [0.0, 0.0, 44.617]], "sites_fractional": [["Si", 0.0075, 0.5111, 0.6155], ["Si", 0.1658, 0.8359, 0.6121], ["Si", 0.0018, 0.0022, 0.6129], ["Si", 0.1674, 0.3332, 0.6142], ["Si", 0.3371, 0.6673, 0.6141], ["Si", 0.3339, 0.1681, 0.6133], ["Si", 0.4996, 0.5049, 0.6146], ["Si", 0.673, 0.8346, 0.6144], ["Si", 0.4958, 0.9981, 0.6145], ["Si", 0.6698, 0.3352, 0.6144], ["Si", 0.8288, 0.6611, 0.6137], ["Si", 0.8341, 0.1686, 0.6165], ["C", 0.1726, 0.6715, 0.5996], ["C", 0.3339, 0.0022, 0.5993], ["C", 0.1675, 0.1677, 0.5989], ["C", 0.3324, 0.4994, 0.5998], ["C", 0.5048, 0.8354, 0.6009], ["C", 0.5023, 0.3368, 0.6011], ["C", 0.6673, 0.6675, 0.5996], ["C", 0.835, 0.0032, 0.6007], ["C", 0.6658, 0.1657, 0.6016], ["C", 0.8359, 0.5002, 0.5999], ["C", 0.995, 0.8313, 0.5998], ["C", 0.0005, 0.3371, 0.6021], ["Si", 0.1677, 0.667, 0.5577], ["Si", 0.3336, 0.0004, 0.5574], ["Si", 0.1668, 0.1669, 0.5573], ["Si", 0.3329, 0.4996, 0.5578], ["Si", 0.5009, 0.8337, 0.5581], ["Si", 0.5004, 0.3343, 0.5582], ["Si", 0.6668, 0.6668, 0.5576], ["Si", 0.8333, 0.0007, 0.558], ["Si", 0.6666, 0.1663, 0.5584], ["Si", 0.8338, 0.5, 0.5578], ["Si", 0.9984, 0.8326, 0.5576], ["Si", 0.9998, 0.3342, 0.5587], ["C", 0.1667, 0.5, 0.5438], ["C", 0.3333, 0.8333, 0.5438], ["C", 0.1667, 1.0, 0.5438], ["C", 0.3333, 0.3333, 0.5438], ["C", 0.5, 0.6667, 0.5438], ["C", 0.5, 0.1667, 0.5438], ["C", 0.6667, 0.5, 0.5438], ["C", 0.8333, 0.8333, 0.5438], ["C", 0.6667, 1.0, 0.5438], ["C", 0.8333, 0.3333, 0.5438], ["C", 0.0, 0.6667, 0.5438], ["C", 0.0, 0.1667, 0.5438], ["Si", 0.1667, 0.5, 0.5013], ["Si", 0.3333, 0.8333, 0.5013], ["Si", 0.1667, 1.0, 0.5013], ["Si", 0.3333, 0.3333, 0.5013], ["Si", 0.5, 0.6667, 0.5013], ["Si", 0.5, 0.1667, 0.5013], ["Si", 0.6667, 0.5, 0.5013], ["Si", 0.8333, 0.8333, 0.5013], ["Si", 0.6667, 1.0, 0.5013], ["Si", 0.8333, 0.3333, 0.5013], ["Si", 0.0, 0.6667, 0.5013], ["Si", 0.0, 0.1667, 0.5013], ["C", 0.1667, 0.6667, 0.4872], ["C", 0.3333, 0.0, 0.4872], ["C", 0.1667, 0.1667, 0.4872], ["C", 0.3333, 0.5, 0.4872], ["C", 0.5, 0.8333, 0.4872], ["C", 0.5, 0.3333, 0.4872], ["C", 0.6667, 0.6667, 0.4872], ["C", 0.8333, 0.0, 0.4872], ["C", 0.6667, 0.1667, 0.4872], ["C", 0.8333, 0.5, 0.4872], ["C", 0.0, 0.8333, 0.4872], ["C", 0.0, 0.3333, 0.4872], ["Si", 0.1667, 0.6667, 0.4449], ["Si", 0.3333, 0.0, 0.4449], ["Si", 0.1667, 0.1667, 0.4449], ["Si", 0.3333, 0.5, 0.4449], ["Si", 0.5, 0.8333, 0.4449], ["Si", 0.5, 0.3333, 0.4449], ["Si", 0.6667, 0.6667, 0.4449], ["Si", 0.8333, 0.0, 0.4449], ["Si", 0.6667, 0.1667, 0.4449], ["Si", 0.8333, 0.5, 0.4449], ["Si", 0.0, 0.8333, 0.4449], ["Si", 0.0, 0.3333, 0.4449], ["C", 1.0, 0.5, 0.4309], ["C", 0.1667, 0.8333, 0.4309], ["C", 0.0, 0.0, 0.4309], ["C", 0.1667, 0.3333, 0.4309], ["C", 0.3333, 0.6667, 0.4309], ["C", 0.3333, 0.1667, 0.4309], ["C", 0.5, 0.5, 0.4309], ["C", 0.6667, 0.8333, 0.4309], ["C", 0.5, 1.0, 0.4309], ["C", 0.6667, 0.3333, 0.4309], ["C", 0.8333, 0.6667, 0.4309], ["C", 0.8333, 0.1667, 0.4309], ["Si", 1.0, 0.5, 0.3885], ["Si", 0.1667, 0.8333, 0.3885], ["Si", 0.0, 0.0, 0.3885], ["Si", 0.1667, 0.3333, 0.3885], ["Si", 0.3333, 0.6667, 0.3885], ["Si", 0.3333, 0.1667, 0.3885], ["Si", 0.5, 0.5, 0.3885], ["Si", 0.6667, 0.8333, 0.3885], ["Si", 0.5, 1.0, 0.3885], ["Si", 0.6667, 0.3333, 0.3885], ["Si", 0.8333, 0.6667, 0.3885], ["Si", 0.8333, 0.1667, 0.3885], ["C", 0.1667, 0.6667, 0.3743], ["C", 0.3333, 0.0, 0.3743], ["C", 0.1667, 0.1667, 0.3743], ["C", 0.3333, 0.5, 0.3743], ["C", 0.5, 0.8333, 0.3743], ["C", 0.5, 0.3333, 0.3743], ["C", 0.6667, 0.6667, 0.3743], ["C", 0.8333, 0.0, 0.3743], ["C", 0.6667, 0.1667, 0.3743], ["C", 0.8333, 0.5, 0.3743], ["C", 0.0, 0.8333, 0.3743], ["C", 0.0, 0.3333, 0.3743], ["H", 0.1667, 0.6667, 0.3504], ["H", 0.3333, 0.0, 0.3504], ["H", 0.1667, 0.1667, 0.3504], ["H", 0.3333, 0.5, 0.3504], ["H", 0.5, 0.8333, 0.3504], ["H", 0.5, 0.3333, 0.3504], ["H", 0.6667, 0.6667, 0.3504], ["H", 0.8333, 0.0, 0.3504], ["H", 0.6667, 0.1667, 0.3504], ["H", 0.8333, 0.5, 0.3504], ["H", 0.0, 0.8333, 0.3504], ["H", 0.0, 0.3333, 0.3504], ["Si", 0.0025, 0.5018, 0.0018], ["Si", 0.1685, 0.8344, 0.0003], ["Si", 0.0023, 0.003, 0.9977], ["Si", 0.173, 0.3394, 0.0005], ["Si", 0.3329, 0.6687, 0.0023], ["Si", 0.3382, 0.1678, 0.0], ["Si", 0.4993, 0.4977, 0.0011], ["Si", 0.6617, 0.8249, 0.9976], ["Si", 0.5028, 0.9968, 0.999], ["Si", 0.6646, 0.3365, 0.0002], ["Si", 0.8377, 0.6648, 0.0002], ["Si", 0.8385, 0.1744, 0.9971], ["C", 0.1663, 0.6683, 0.0155], ["C", 0.3368, 0.0003, 0.0137], ["C", 0.1689, 0.168, 0.0129], ["C", 0.3359, 0.503, 0.0152], ["C", 0.5031, 0.8331, 0.0147], ["C", 0.4995, 0.333, 0.0157], ["C", 0.6695, 0.6655, 0.0133], ["C", 0.8316, 0.0002, 0.0105], ["C", 0.6688, 0.1685, 0.0122], ["C", 0.8341, 0.499, 0.0149], ["C", 0.0014, 0.8365, 0.0135], ["C", 0.0028, 0.334, 0.0142], ["Si", 0.1664, 0.6671, 0.057], ["Si", 0.3342, 0.0002, 0.0561], ["Si", 0.1669, 0.1666, 0.0558], ["Si", 0.3337, 0.5003, 0.0569], ["Si", 0.5011, 0.8336, 0.0565], ["Si", 0.4998, 0.3331, 0.0569], ["Si", 0.6672, 0.6669, 0.056], ["Si", 0.8325, 1.0, 0.0549], ["Si", 0.6671, 0.1669, 0.0555], ["Si", 0.833, 0.4997, 0.0567], ["Si", 0.0002, 0.8344, 0.056], ["Si", 0.9999, 0.3328, 0.0564], ["C", 0.1667, 0.5, 0.0704], ["C", 0.3333, 0.8333, 0.0704], ["C", 0.1667, 1.0, 0.0704], ["C", 0.3333, 0.3333, 0.0704], ["C", 0.5, 0.6667, 0.0704], ["C", 0.5, 0.1667, 0.0704], ["C", 0.6667, 0.5, 0.0704], ["C", 0.8333, 0.8333, 0.0704], ["C", 0.6667, 1.0, 0.0704], ["C", 0.8333, 0.3333, 0.0704], ["C", 0.0, 0.6667, 0.0704], ["C", 0.0, 0.1667, 0.0704], ["Si", 0.1667, 0.5, 0.1129], ["Si", 0.3333, 0.8333, 0.1129], ["Si", 0.1667, 1.0, 0.1129], ["Si", 0.3333, 0.3333, 0.1129], ["Si", 0.5, 0.6667, 0.1129], ["Si", 0.5, 0.1667, 0.1129], ["Si", 0.6667, 0.5, 0.1129], ["Si", 0.8333, 0.8333, 0.1129], ["Si", 0.6667, 1.0, 0.1129], ["Si", 0.8333, 0.3333, 0.1129], ["Si", 0.0, 0.6667, 0.1129], ["Si", 0.0, 0.1667, 0.1129], ["C", 0.1667, 0.6667, 0.127], ["C", 0.3333, 0.0, 0.127], ["C", 0.1667, 0.1667, 0.127], ["C", 0.3333, 0.5, 0.127], ["C", 0.5, 0.8333, 0.127], ["C", 0.5, 0.3333, 0.127], ["C", 0.6667, 0.6667, 0.127], ["C", 0.8333, 0.0, 0.127], ["C", 0.6667, 0.1667, 0.127], ["C", 0.8333, 0.5, 0.127], ["C", 0.0, 0.8333, 0.127], ["C", 0.0, 0.3333, 0.127], ["Si", 0.1667, 0.6667, 0.1693], ["Si", 0.3333, 0.0, 0.1693], ["Si", 0.1667, 0.1667, 0.1693], ["Si", 0.3333, 0.5, 0.1693], ["Si", 0.5, 0.8333, 0.1693], ["Si", 0.5, 0.3333, 0.1693], ["Si", 0.6667, 0.6667, 0.1693], ["Si", 0.8333, 0.0, 0.1693], ["Si", 0.6667, 0.1667, 0.1693], ["Si", 0.8333, 0.5, 0.1693], ["Si", 0.0, 0.8333, 0.1693], ["Si", 0.0, 0.3333, 0.1693], ["C", 1.0, 0.5, 0.1833], ["C", 0.1667, 0.8333, 0.1833], ["C", 0.0, 0.0, 0.1833], ["C", 0.1667, 0.3333, 0.1833], ["C", 0.3333, 0.6667, 0.1833], ["C", 0.3333, 0.1667, 0.1833], ["C", 0.5, 0.5, 0.1833], ["C", 0.6667, 0.8333, 0.1833], ["C", 0.5, 1.0, 0.1833], ["C", 0.6667, 0.3333, 0.1833], ["C", 0.8333, 0.6667, 0.1833], ["C", 0.8333, 0.1667, 0.1833], ["Si", 1.0, 0.5, 0.2257], ["Si", 0.1667, 0.8333, 0.2257], ["Si", 0.0, 0.0, 0.2257], ["Si", 0.1667, 0.3333, 0.2257], ["Si", 0.3333, 0.6667, 0.2257], ["Si", 0.3333, 0.1667, 0.2257], ["Si", 0.5, 0.5, 0.2257], ["Si", 0.6667, 0.8333, 0.2257], ["Si", 0.5, 1.0, 0.2257], ["Si", 0.6667, 0.3333, 0.2257], ["Si", 0.8333, 0.6667, 0.2257], ["Si", 0.8333, 0.1667, 0.2257], ["C", 0.1667, 0.6667, 0.2399], ["C", 0.3333, 0.0, 0.2399], ["C", 0.1667, 0.1667, 0.2399], ["C", 0.3333, 0.5, 0.2399], ["C", 0.5, 0.8333, 0.2399], ["C", 0.5, 0.3333, 0.2399], ["C", 0.6667, 0.6667, 0.2399], ["C", 0.8333, 0.0, 0.2399], ["C", 0.6667, 0.1667, 0.2399], ["C", 0.8333, 0.5, 0.2399], ["C", 0.0, 0.8333, 0.2399], ["C", 0.0, 0.3333, 0.2399], ["H", 0.1667, 0.6667, 0.2638], ["H", 0.3333, 0.0, 0.2638], ["H", 0.1667, 0.1667, 0.2638], ["H", 0.3333, 0.5, 0.2638], ["H", 0.5, 0.8333, 0.2638], ["H", 0.5, 0.3333, 0.2638], ["H", 0.6667, 0.6667, 0.2638], ["H", 0.8333, 0.0, 0.2638], ["H", 0.6667, 0.1667, 0.2638], ["H", 0.8333, 0.5, 0.2638], ["H", 0.0, 0.8333, 0.2638], ["H", 0.0, 0.3333, 0.2638], ["O", 0.8445, 0.8194, 0.9154], ["O", 0.0528, 0.0361, 0.8298], ["O", 0.8336, 0.1651, 0.6528], ["O", 0.6052, 0.6878, 0.8775], ["O", 0.0744, 0.4962, 0.7565], ["O", 0.3756, 0.5138, 0.7018], ["O", 0.5053, 0.9775, 0.9627], ["O", 0.3086, 0.6149, 0.8628], ["O", 0.5893, 0.8641, 0.9114], ["O", 0.3924, 0.3157, 0.744], ["O", 0.8386, 0.9887, 0.7017], ["Ge", 0.9844, 0.3086, 0.7482], ["O", 0.9644, 0.8201, 0.6934], ["O", 0.7259, 0.1974, 0.8684], ["O", 0.3212, 0.164, 0.65], ["Ge", 0.1708, 0.1648, 0.6662], ["Ta", 0.4891, 0.3342, 0.9378], ["O", 0.6421, 0.805, 0.8112], ["Ge", 0.8444, 0.5745, 0.9303], ["O", 0.0927, 0.2504, 0.7657], ["O", 0.8306, 0.0247, 0.8461], ["Ge", 0.9491, 0.3664, 0.9389], ["O", 0.1699, 0.0282, 0.7597], ["O", 0.3283, 0.8203, 0.915], ["Ta", 0.4436, 0.948, 0.6923], ["Ge", 0.0041, 0.9781, 0.9232], ["O", 0.6674, 0.5123, 0.8028], ["Ge", 0.6563, 0.3144, 0.8729], ["O", 0.6467, 0.0719, 0.809], ["Ge", 0.6543, 0.7196, 0.9171], ["Ta", 0.5061, 0.4982, 0.7258], ["O", 0.5344, 0.61, 0.761], ["Ge", 0.0341, 0.129, 0.86], ["O", 0.6398, 0.0959, 0.7011], ["O", 0.0051, 0.508, 0.9652], ["Ge", 0.8369, 0.8933, 0.8173], ["O", 0.4131, 0.6206, 0.9198], ["Ta", 0.8472, 0.5693, 0.8227], ["Ge", 0.1734, 0.8238, 0.9257], ["O", 0.1521, 0.8402, 0.6479], ["Ge", 0.2832, 0.1331, 0.731], ["O", 0.351, 0.6673, 0.6504], ["O", 0.0105, 0.0152, 0.65], ["Ge", 0.2596, 0.4648, 0.8405], ["O", 0.325, 0.6743, 0.9661], ["O", 0.0444, 0.6523, 0.8062], ["Ge", 0.1018, 0.1089, 0.7851], ["Ge", 0.2638, 0.4456, 0.9304], ["O", 0.4835, 0.4795, 0.9649], ["O", 0.9107, 0.9756, 0.783], ["Ge", 0.1445, 0.5754, 0.7915], ["O", 0.8276, 0.404, 0.9188], ["O", 0.2804, 0.225, 0.8024], ["O", 0.8657, 0.7542, 0.8296], ["O", 0.5207, 0.2781, 0.8439], ["O", 0.3372, 0.3426, 0.9164], ["O", 0.816, 0.6426, 0.6513], ["Ge", 0.4831, 0.6585, 0.6743], ["O", 0.4195, 0.5012, 0.8184], ["O", 0.1589, 0.9724, 0.9123], ["O", 0.8904, 0.5384, 0.6992], ["O", 0.6263, 0.7925, 0.9609], ["O", 0.505, 0.5258, 0.6508], ["O", 0.1689, 0.3164, 0.651], ["O", 0.3584, 0.1789, 0.9633], ["Ge", 0.457, 0.8137, 0.9423], ["O", 0.6508, 0.6809, 0.6989], ["O", 0.5444, 0.2646, 0.9039], ["O", 0.1782, 0.356, 0.9642], ["O", 0.1698, 0.8371, 0.9644], ["Ge", 0.8106, 0.8325, 0.6838], ["O", 0.3822, 0.0618, 0.7155], ["O", 0.8539, 0.6641, 0.9641], ["O", 0.6656, 0.5471, 0.9203], ["Ge", 0.668, 0.0427, 0.8464], ["Ge", 0.8143, 0.1337, 0.6918], ["O", 0.1746, 0.1561, 0.7042], ["O", 0.5996, 0.4161, 0.7033], ["O", 0.0967, 0.4131, 0.9145], ["O", 0.1836, 0.3037, 0.8602], ["O", 0.962, 0.2818, 0.7092], ["Ta", 0.0538, 0.7077, 0.6802], ["O", 0.7892, 0.4923, 0.8621], ["O", 0.6792, 0.3379, 0.6511], ["O", 0.0095, 0.0185, 0.9611], ["Ge", 0.7379, 0.4789, 0.677], ["O", 0.8573, 0.203, 0.96], ["O", 0.3392, 0.6888, 0.7903], ["Ta", 0.4808, 0.3318, 0.8075], ["O", 0.1196, 0.4381, 0.8168], ["O", 0.4919, 0.8044, 0.6975], ["Ge", 0.4753, 0.7445, 0.8792], ["O", 0.6824, 0.8252, 0.6519], ["O", 0.4683, 0.9856, 0.6511], ["Ge", 0.4906, 0.6644, 0.7945], ["O", 0.0015, 0.1046, 0.8981], ["O", 0.2284, 0.7842, 0.6998], ["O", 0.6501, 0.351, 0.9642], ["O", 0.0114, 0.6783, 0.9121], ["O", 0.824, 0.384, 0.8091], ["O", 0.7986, 0.2203, 0.7577], ["Ge", 0.709, 0.231, 0.7888], ["O", 0.0245, 0.5506, 0.651], ["O", 0.5063, 0.8928, 0.8561], ["O", 0.5476, 0.2366, 0.7819]]}, "structure_after_r2scan": {"lattice_angstrom": [[9.228, 5.328, 0.0], [-9.228, 5.328, 0.0], [0.0, 0.0, 44.617]], "sites_fractional": [["Si", 0.0049, 0.5085, 0.6155], ["Si", 0.1646, 0.834, 0.6126], ["Si", 0.0012, 0.0014, 0.6129], ["Si", 0.1663, 0.3328, 0.6137], ["Si", 0.3353, 0.665, 0.614], ["Si", 0.3334, 0.1667, 0.613], ["Si", 0.4979, 0.5028, 0.6145], ["Si", 0.6726, 0.8328, 0.6144], ["Si", 0.4949, 0.9959, 0.6138], ["Si", 0.668, 0.333, 0.6142], ["Si", 0.8268, 0.6588, 0.6138], ["Si", 0.8318, 0.1658, 0.6157], ["C", 0.1709, 0.6697, 0.5998], ["C", 0.3324, 0.0002, 0.5994], ["C", 0.167, 0.1668, 0.5989], ["C", 0.3315, 0.4984, 0.5996], ["C", 0.5038, 0.8331, 0.601], ["C", 0.5013, 0.3355, 0.6011], ["C", 0.6659, 0.6656, 0.5997], ["C", 0.8343, 0.0014, 0.6005], ["C", 0.6644, 0.1641, 0.6012], ["C", 0.8342, 0.4984, 0.6], ["C", 0.9944, 0.8301, 0.6002], ["C", 0.9988, 0.3354, 0.602], ["Si", 0.1675, 0.6668, 0.5578], ["Si", 0.3332, 1.0, 0.5574], ["Si", 0.1667, 0.1667, 0.5573], ["Si", 0.3329, 0.4995, 0.5577], ["Si", 0.501, 0.8332, 0.5581], ["Si", 0.5003, 0.3341, 0.5581], ["Si", 0.6665, 0.6664, 0.5576], ["Si", 0.8332, 0.0002, 0.5579], ["Si", 0.6663, 0.1661, 0.5582], ["Si", 0.8336, 0.4997, 0.5578], ["Si", 0.9982, 0.8323, 0.5577], ["Si", 0.9996, 0.334, 0.5586], ["C", 0.1667, 0.5, 0.5438], ["C", 0.3333, 0.8333, 0.5438], ["C", 0.1667, 1.0, 0.5438], ["C", 0.3333, 0.3333, 0.5438], ["C", 0.5, 0.6667, 0.5438], ["C", 0.5, 0.1667, 0.5438], ["C", 0.6667, 0.5, 0.5438], ["C", 0.8333, 0.8333, 0.5438], ["C", 0.6667, 1.0, 0.5438], ["C", 0.8333, 0.3333, 0.5438], ["C", 0.0, 0.6667, 0.5438], ["C", 0.0, 0.1667, 0.5438], ["Si", 0.1667, 0.5, 0.5013], ["Si", 0.3333, 0.8333, 0.5013], ["Si", 0.1667, 1.0, 0.5013], ["Si", 0.3333, 0.3333, 0.5013], ["Si", 0.5, 0.6667, 0.5013], ["Si", 0.5, 0.1667, 0.5013], ["Si", 0.6667, 0.5, 0.5013], ["Si", 0.8333, 0.8333, 0.5013], ["Si", 0.6667, 1.0, 0.5013], ["Si", 0.8333, 0.3333, 0.5013], ["Si", 0.0, 0.6667, 0.5013], ["Si", 0.0, 0.1667, 0.5013], ["C", 0.1667, 0.6667, 0.4872], ["C", 0.3333, 0.0, 0.4872], ["C", 0.1667, 0.1667, 0.4872], ["C", 0.3333, 0.5, 0.4872], ["C", 0.5, 0.8333, 0.4872], ["C", 0.5, 0.3333, 0.4872], ["C", 0.6667, 0.6667, 0.4872], ["C", 0.8333, 0.0, 0.4872], ["C", 0.6667, 0.1667, 0.4872], ["C", 0.8333, 0.5, 0.4872], ["C", 0.0, 0.8333, 0.4872], ["C", 0.0, 0.3333, 0.4872], ["Si", 0.1667, 0.6667, 0.4449], ["Si", 0.3333, 0.0, 0.4449], ["Si", 0.1667, 0.1667, 0.4449], ["Si", 0.3333, 0.5, 0.4449], ["Si", 0.5, 0.8333, 0.4449], ["Si", 0.5, 0.3333, 0.4449], ["Si", 0.6667, 0.6667, 0.4449], ["Si", 0.8333, 0.0, 0.4449], ["Si", 0.6667, 0.1667, 0.4449], ["Si", 0.8333, 0.5, 0.4449], ["Si", 0.0, 0.8333, 0.4449], ["Si", 0.0, 0.3333, 0.4449], ["C", 1.0, 0.5, 0.4309], ["C", 0.1667, 0.8333, 0.4309], ["C", 0.0, 0.0, 0.4309], ["C", 0.1667, 0.3333, 0.4309], ["C", 0.3333, 0.6667, 0.4309], ["C", 0.3333, 0.1667, 0.4309], ["C", 0.5, 0.5, 0.4309], ["C", 0.6667, 0.8333, 0.4309], ["C", 0.5, 1.0, 0.4309], ["C", 0.6667, 0.3333, 0.4309], ["C", 0.8333, 0.6667, 0.4309], ["C", 0.8333, 0.1667, 0.4309], ["Si", 1.0, 0.5, 0.3885], ["Si", 0.1667, 0.8333, 0.3885], ["Si", 0.0, 0.0, 0.3885], ["Si", 0.1667, 0.3333, 0.3885], ["Si", 0.3333, 0.6667, 0.3885], ["Si", 0.3333, 0.1667, 0.3885], ["Si", 0.5, 0.5, 0.3885], ["Si", 0.6667, 0.8333, 0.3885], ["Si", 0.5, 1.0, 0.3885], ["Si", 0.6667, 0.3333, 0.3885], ["Si", 0.8333, 0.6667, 0.3885], ["Si", 0.8333, 0.1667, 0.3885], ["C", 0.1667, 0.6667, 0.3743], ["C", 0.3333, 0.0, 0.3743], ["C", 0.1667, 0.1667, 0.3743], ["C", 0.3333, 0.5, 0.3743], ["C", 0.5, 0.8333, 0.3743], ["C", 0.5, 0.3333, 0.3743], ["C", 0.6667, 0.6667, 0.3743], ["C", 0.8333, 0.0, 0.3743], ["C", 0.6667, 0.1667, 0.3743], ["C", 0.8333, 0.5, 0.3743], ["C", 0.0, 0.8333, 0.3743], ["C", 0.0, 0.3333, 0.3743], ["H", 0.1667, 0.6667, 0.3504], ["H", 0.3333, 0.0, 0.3504], ["H", 0.1667, 0.1667, 0.3504], ["H", 0.3333, 0.5, 0.3504], ["H", 0.5, 0.8333, 0.3504], ["H", 0.5, 0.3333, 0.3504], ["H", 0.6667, 0.6667, 0.3504], ["H", 0.8333, 0.0, 0.3504], ["H", 0.6667, 0.1667, 0.3504], ["H", 0.8333, 0.5, 0.3504], ["H", 0.0, 0.8333, 0.3504], ["H", 0.0, 0.3333, 0.3504], ["Si", 0.9996, 0.4989, 0.0012], ["Si", 0.1663, 0.8343, 0.0004], ["Si", 0.9999, 0.0026, 0.9993], ["Si", 0.1703, 0.3397, 0.9999], ["Si", 0.3352, 0.6707, 0.0012], ["Si", 0.3361, 0.1679, 0.0001], ["Si", 0.4978, 0.4982, 0.0012], ["Si", 0.6673, 0.824, 0.9982], ["Si", 0.5024, 0.9982, 0.9998], ["Si", 0.6619, 0.335, 0.0006], ["Si", 0.8371, 0.6642, 0.0007], ["Si", 0.834, 0.1699, 0.9987], ["C", 0.1658, 0.6672, 0.0142], ["C", 0.3351, 0.0, 0.0136], ["C", 0.168, 0.169, 0.0129], ["C", 0.3343, 0.5036, 0.0147], ["C", 0.5048, 0.8336, 0.0141], ["C", 0.4975, 0.3329, 0.0156], ["C", 0.6686, 0.6629, 0.0141], ["C", 0.8308, 0.9993, 0.012], ["C", 0.6667, 0.168, 0.013], ["C", 0.833, 0.4976, 0.0148], ["C", 0.0005, 0.8362, 0.0139], ["C", 0.0007, 0.3327, 0.0142], ["Si", 0.1663, 0.6666, 0.0565], ["Si", 0.3338, 0.0002, 0.0561], ["Si", 0.167, 0.1672, 0.0559], ["Si", 0.3334, 0.5005, 0.0566], ["Si", 0.5015, 0.8334, 0.0562], ["Si", 0.4995, 0.3332, 0.057], ["Si", 0.6669, 0.6659, 0.0563], ["Si", 0.8322, 0.9996, 0.0555], ["Si", 0.6666, 0.1668, 0.0559], ["Si", 0.8329, 0.4993, 0.0567], ["Si", 0.0001, 0.8341, 0.0563], ["Si", 0.9999, 0.3329, 0.0564], ["C", 0.1667, 0.5, 0.0704], ["C", 0.3333, 0.8333, 0.0704], ["C", 0.1667, 1.0, 0.0704], ["C", 0.3333, 0.3333, 0.0704], ["C", 0.5, 0.6667, 0.0704], ["C", 0.5, 0.1667, 0.0704], ["C", 0.6667, 0.5, 0.0704], ["C", 0.8333, 0.8333, 0.0704], ["C", 0.6667, 1.0, 0.0704], ["C", 0.8333, 0.3333, 0.0704], ["C", 0.0, 0.6667, 0.0704], ["C", 0.0, 0.1667, 0.0704], ["Si", 0.1667, 0.5, 0.1129], ["Si", 0.3333, 0.8333, 0.1129], ["Si", 0.1667, 1.0, 0.1129], ["Si", 0.3333, 0.3333, 0.1129], ["Si", 0.5, 0.6667, 0.1129], ["Si", 0.5, 0.1667, 0.1129], ["Si", 0.6667, 0.5, 0.1129], ["Si", 0.8333, 0.8333, 0.1129], ["Si", 0.6667, 1.0, 0.1129], ["Si", 0.8333, 0.3333, 0.1129], ["Si", 0.0, 0.6667, 0.1129], ["Si", 0.0, 0.1667, 0.1129], ["C", 0.1667, 0.6667, 0.127], ["C", 0.3333, 0.0, 0.127], ["C", 0.1667, 0.1667, 0.127], ["C", 0.3333, 0.5, 0.127], ["C", 0.5, 0.8333, 0.127], ["C", 0.5, 0.3333, 0.127], ["C", 0.6667, 0.6667, 0.127], ["C", 0.8333, 0.0, 0.127], ["C", 0.6667, 0.1667, 0.127], ["C", 0.8333, 0.5, 0.127], ["C", 0.0, 0.8333, 0.127], ["C", 0.0, 0.3333, 0.127], ["Si", 0.1667, 0.6667, 0.1693], ["Si", 0.3333, 0.0, 0.1693], ["Si", 0.1667, 0.1667, 0.1693], ["Si", 0.3333, 0.5, 0.1693], ["Si", 0.5, 0.8333, 0.1693], ["Si", 0.5, 0.3333, 0.1693], ["Si", 0.6667, 0.6667, 0.1693], ["Si", 0.8333, 0.0, 0.1693], ["Si", 0.6667, 0.1667, 0.1693], ["Si", 0.8333, 0.5, 0.1693], ["Si", 0.0, 0.8333, 0.1693], ["Si", 0.0, 0.3333, 0.1693], ["C", 1.0, 0.5, 0.1833], ["C", 0.1667, 0.8333, 0.1833], ["C", 0.0, 0.0, 0.1833], ["C", 0.1667, 0.3333, 0.1833], ["C", 0.3333, 0.6667, 0.1833], ["C", 0.3333, 0.1667, 0.1833], ["C", 0.5, 0.5, 0.1833], ["C", 0.6667, 0.8333, 0.1833], ["C", 0.5, 1.0, 0.1833], ["C", 0.6667, 0.3333, 0.1833], ["C", 0.8333, 0.6667, 0.1833], ["C", 0.8333, 0.1667, 0.1833], ["Si", 1.0, 0.5, 0.2257], ["Si", 0.1667, 0.8333, 0.2257], ["Si", 0.0, 0.0, 0.2257], ["Si", 0.1667, 0.3333, 0.2257], ["Si", 0.3333, 0.6667, 0.2257], ["Si", 0.3333, 0.1667, 0.2257], ["Si", 0.5, 0.5, 0.2257], ["Si", 0.6667, 0.8333, 0.2257], ["Si", 0.5, 1.0, 0.2257], ["Si", 0.6667, 0.3333, 0.2257], ["Si", 0.8333, 0.6667, 0.2257], ["Si", 0.8333, 0.1667, 0.2257], ["C", 0.1667, 0.6667, 0.2399], ["C", 0.3333, 0.0, 0.2399], ["C", 0.1667, 0.1667, 0.2399], ["C", 0.3333, 0.5, 0.2399], ["C", 0.5, 0.8333, 0.2399], ["C", 0.5, 0.3333, 0.2399], ["C", 0.6667, 0.6667, 0.2399], ["C", 0.8333, 0.0, 0.2399], ["C", 0.6667, 0.1667, 0.2399], ["C", 0.8333, 0.5, 0.2399], ["C", 0.0, 0.8333, 0.2399], ["C", 0.0, 0.3333, 0.2399], ["H", 0.1667, 0.6667, 0.2638], ["H", 0.3333, 0.0, 0.2638], ["H", 0.1667, 0.1667, 0.2638], ["H", 0.3333, 0.5, 0.2638], ["H", 0.5, 0.8333, 0.2638], ["H", 0.5, 0.3333, 0.2638], ["H", 0.6667, 0.6667, 0.2638], ["H", 0.8333, 0.0, 0.2638], ["H", 0.6667, 0.1667, 0.2638], ["H", 0.8333, 0.5, 0.2638], ["H", 0.0, 0.8333, 0.2638], ["H", 0.0, 0.3333, 0.2638], ["O", 0.8357, 0.814, 0.9135], ["O", 0.9935, 0.9414, 0.8451], ["O", 0.8252, 0.1575, 0.6521], ["O", 0.5749, 0.6441, 0.8872], ["O", 0.048, 0.4612, 0.757], ["O", 0.3697, 0.5048, 0.7035], ["O", 0.5075, 0.9891, 0.963], ["O", 0.3219, 0.5674, 0.8525], ["O", 0.5545, 0.8262, 0.9158], ["O", 0.3937, 0.3039, 0.7474], ["O", 0.8326, 0.9817, 0.7017], ["Ge", 0.9594, 0.2776, 0.7469], ["O", 0.9591, 0.816, 0.693], ["O", 0.6701, 0.1475, 0.8684], ["O", 0.3208, 0.1631, 0.6498], ["Ge", 0.1716, 0.1679, 0.665], ["Ta", 0.485, 0.3384, 0.9379], ["O", 0.6276, 0.7631, 0.8162], ["Ge", 0.8405, 0.5625, 0.9324], ["O", 0.0768, 0.2187, 0.7589], ["O", 0.8028, 0.0012, 0.8462], ["Ge", 0.9224, 0.3433, 0.9394], ["O", 0.1519, 0.0035, 0.752], ["O", 0.3197, 0.8559, 0.9138], ["Ta", 0.434, 0.936, 0.6909], ["Ge", 0.9813, 0.9747, 0.9255], ["O", 0.6372, 0.4444, 0.797], ["Ge", 0.6108, 0.2728, 0.8695], ["O", 0.6002, 0.0113, 0.8097], ["Ge", 0.654, 0.7189, 0.924], ["Ta", 0.5043, 0.4931, 0.7267], ["O", 0.5366, 0.6018, 0.762], ["Ge", 0.9892, 0.0807, 0.864], ["O", 0.6278, 0.0824, 0.7008], ["O", 0.9935, 0.4947, 0.9642], ["Ge", 0.8284, 0.8542, 0.8217], ["O", 0.3082, 0.5982, 0.9113], ["Ta", 0.818, 0.5103, 0.8187], ["Ge", 0.1531, 0.8294, 0.9255], ["O", 0.1512, 0.836, 0.6487], ["Ge", 0.2825, 0.1314, 0.7282], ["O", 0.3446, 0.6594, 0.6505], ["O", 0.0112, 0.0168, 0.6501], ["Ge", 0.2379, 0.398, 0.837], ["O", 0.3402, 0.683, 0.9646], ["O", 0.0239, 0.5948, 0.8083], ["Ge", 0.0825, 0.0783, 0.7778], ["Ge", 0.2264, 0.4234, 0.9267], ["O", 0.4816, 0.4845, 0.9647], ["O", 0.9062, 0.9551, 0.7885], ["Ge", 0.1291, 0.529, 0.7921], ["O", 0.8123, 0.3921, 0.9191], ["O", 0.2367, 0.1623, 0.8015], ["O", 0.8366, 0.694, 0.8205], ["O", 0.4817, 0.2322, 0.8394], ["O", 0.3328, 0.3495, 0.9161], ["O", 0.8094, 0.637, 0.6515], ["Ge", 0.4717, 0.6452, 0.6748], ["O", 0.3949, 0.44, 0.8123], ["O", 0.1374, 0.9764, 0.9129], ["O", 0.8826, 0.5336, 0.6994], ["O", 0.6665, 0.7956, 0.9619], ["O", 0.5007, 0.5208, 0.651], ["O", 0.1689, 0.319, 0.6504], ["O", 0.3541, 0.1826, 0.9633], ["Ge", 0.4287, 0.8332, 0.9405], ["O", 0.6445, 0.6737, 0.6997], ["O", 0.5221, 0.2587, 0.9024], ["O", 0.1711, 0.36, 0.9636], ["O", 0.1714, 0.838, 0.9642], ["Ge", 0.8033, 0.8248, 0.6836], ["O", 0.3768, 0.0601, 0.7113], ["O", 0.8621, 0.667, 0.9647], ["O", 0.6661, 0.5419, 0.9242], ["Ge", 0.6283, 0.9927, 0.8475], ["Ge", 0.8006, 0.1202, 0.6903], ["O", 0.1866, 0.1781, 0.703], ["O", 0.5941, 0.4085, 0.7037], ["O", 0.0502, 0.3616, 0.913], ["O", 0.1539, 0.2434, 0.8586], ["O", 0.9385, 0.2733, 0.7081], ["Ta", 0.0484, 0.7012, 0.6805], ["O", 0.7524, 0.4445, 0.8579], ["O", 0.6744, 0.3328, 0.6511], ["O", 0.0014, 0.0173, 0.9628], ["Ge", 0.7312, 0.4728, 0.6768], ["O", 0.8404, 0.1864, 0.9615], ["O", 0.3222, 0.6442, 0.7897], ["Ta", 0.4474, 0.2739, 0.8009], ["O", 0.0995, 0.3776, 0.8134], ["O", 0.4846, 0.7936, 0.6971], ["Ge", 0.4372, 0.6853, 0.8819], ["O", 0.684, 0.8227, 0.652], ["O", 0.4667, 0.9779, 0.6503], ["Ge", 0.4772, 0.6274, 0.7974], ["O", 0.9615, 0.0944, 0.9017], ["O", 0.2209, 0.7735, 0.7008], ["O", 0.6436, 0.3462, 0.9645], ["O", 0.0028, 0.6715, 0.9126], ["O", 0.7945, 0.3226, 0.8069], ["O", 0.7786, 0.1588, 0.7584], ["Ge", 0.676, 0.1665, 0.7877], ["O", 0.0182, 0.5456, 0.6511], ["O", 0.4758, 0.8404, 0.8599], ["O", 0.5135, 0.167, 0.7786]]}, "definitions": "The barrier for holes is the channel's valence edge less the insulator's, and that for electrons is the insulator's conduction edge less the channel's. By our own rule, the glass's valence edge passes over one filled level for every 20 anions, which in oxides usually puts it 0.2 to 0.7 eV under the highest, and with nitrogen can put it further. Its conduction edge passes over up to as many empty levels that are spread over fewer than ten atoms.", "run_times": ["r²SCAN and HSE06 on the channel's crystal (8 atoms): 8 s on 16 vCPUs (Intel Xeon).", "melt, quench and vibrations of the glass with PET-MAD, 6 runs (124 atoms): 3,157 to 3,277 s each on 4 vCPUs (AMD EPYC).", "r²SCAN relaxation of the glass in the DFT code, 6 runs (124 atoms): 224 to 612 s each on 16 vCPUs (AMD EPYC).", "levels of the glass in the DFT code, once with HSE06 and twice with dielectric-dependent PBE0, 6 runs (124 atoms): 519 to 824 s each on 16 vCPUs (AMD EPYC).", "melt and quench of the insulator on the channel with PET-MAD, 10 runs (273 atoms): 649 to 1,565 s each on 16 vCPUs (AMD EPYC, Intel Xeon).", "r²SCAN relaxation of the stack in the DFT code, 10 runs (369 atoms): 189 to 391 s each on 16 vCPUs (AMD EPYC, Intel Xeon)."]}